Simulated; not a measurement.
{"formula": "BaSrVF6", "space_group": "P-31c", "property": "surface energy and band edges", "of": {"face": "(1 0 -1 0)", "termination": "VF2 (out of SrVF2), with 2 F at 1.50 Å, Sr (out of SrVF2) at 1.71 Å and 2 F at 3.22 Å beneath it as cut"}, "method": {"name": "r²SCAN+U (U = 1 eV on V) on a slab", "program": "dft"}, "notes": ["The cut isn't flat, but goes round some atoms.", "The cut breaks 6.2 Ba–F (2.61 Å) and 6.2 V–F (2.10 Å) bonds per nm², for the two new faces together.", "With a U, the d or f electrons at a face may have several states, and no other was sought.", "The slab is bare and stoichiometric. A learned potential (PET-OMat) chose its cut and starting positions, from which r²SCAN+U relaxed it.", "The remaining notes are on the crystal's structure and ground state.", "In our tests on five chlorides and bromides, the gap in r²SCAN with a U was up to 1.5 eV too narrow. We have tested no fluoride, whose gap may be several eV too narrow.", "r²SCAN+U can choose the wrong magnetic order, or give one to a crystal that really has none."], "caution": "Some of these results are doubtful; see the notes after them.", "structure": {"cell": {"a": 5.943, "c": 10.785}, "sites": [["Ba", "2b", 0, 0, 0], ["Sr", "2c", "1/3", "2/3", 0.25], ["V", "2d", "2/3", "1/3", 0.25], ["F", "12i", 0.0394, 0.3748, 0.6416]], "relaxed_in": "r²SCAN+U (U = 1 eV on V)", "starting_structure": "a calculated one from the Alexandria database", "slab": {"atoms": 36, "thickness_A": 10.3, "surface_cell": {"a": 5.94, "b": 10.79, "gamma": 90.0}}}, "values": {"surface_energy_J_per_m2": null, "ionisation_energy_eV": null, "electron_affinity_eV": null}, "ground_state": {"method": "r²SCAN+U", "program": "dft", "energy_above_hull_meV_per_atom": 101, "magnetic_order": "ferromagnetic", "kind_of_order_is_decided_in_this_method": false}, "notes_on_the_results": {"notes": ["More than 3.5 Å below the face, neighbouring atoms move 0.8 Å against each other as the slab relaxes, so it may no longer be a piece of this crystal. So its figures are unreliable, and none is given as a value.", "The remaining notes are on the crystal's structure and ground state.", "The magnetic order is undecided, since the lowest states are too close to rank with confidence.", "The gap depends on the order: in r²SCAN+U and on the same k-points, another state, with opposed spins and no net moment, has a gap that is 0.09 eV wider."], "on_the_method": {"known_error": "None applies, since it gives no value."}}, "run_times": {"this_property": ["The learned potential PET-OMat, first guess at the structure, which DFT may not use (18 atoms): 10 s on 4 vCPUs (Intel Xeon).", "The learned potential PET-OMat, screening and relaxations of candidate slabs, 4 runs: from 89 s (at most 96 atoms, 1 face) to 7.4 min (at most 96 atoms, 12 faces) on 16 vCPUs (AMD EPYC), summing to 18 min.", "r²SCAN+U relaxation in a fixed cell, 6 runs (6 k-points, spin-polarised, cell with vacuum): from 34 s (36 atoms, 8 steps) to 3.8 min (54 atoms, 10 steps) on 16 vCPUs, summing to 8.8 min.", "r²SCAN+U single point, 8 runs (spin-polarised): from 21 s (36 atoms, 8 k-points, cell with vacuum) to 1.8 min (54 atoms, 8 k-points, cell with vacuum) on 16 vCPUs, summing to 8.2 min.", "r²SCAN+U single point, 2 runs (18 atoms, spin-polarised): 61 s (40 k-points) and 82 s (56 k-points) on 4 vCPUs (Intel Xeon).", "r²SCAN+U single point with band energies, 2 runs (8 k-points, bands at 22 k-points, spin-polarised, cell with vacuum): 3.3 min (54 atoms) and 6.2 min (72 atoms) on 16 vCPUs.", "r²SCAN+U single point with band energies (18 atoms, 32 k-points, bands at 1 k-point, spin-polarised): 38 s on 4 vCPUs (Intel Xeon).", "HSE06 single point, 2 runs (spin-polarised): 39 s (18 atoms, 32 k-points) and 6.1 min (36 atoms, 6 k-points, cell with vacuum) on 16 vCPUs.", "Together these used 14 vCPU-hours.", "These runs were for 4 cuts of its faces together."]}}